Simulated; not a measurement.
{"formula": "Ca4Al6WO16", "space_group": "I-43m", "property": "lattice thermal conductivity", "of": {"temperature_K": 300}, "method": {"name": "harmonic phonons by finite displacements in r²SCAN", "program": "Our DFT code for the forces and phonopy 4.13 for the interpolation, with our own scripts for the force constants and sums", "known_error": "In our tests of r²SCAN, 11 of 136 crystals with a measured structure had an imaginary mode, and in 7 crystals whose lowest mode was at 20i to 73i cm⁻¹, VASP's lay within 9 cm⁻¹ of it."}, "notes": ["The values leave out spin–orbit coupling.", "The remaining notes are on the crystal's structure and ground state.", "A real form can lie above another if it is made at high pressure or temperature. DFT can also misrank two forms, as r²SCAN puts rutile above anatase, and hcp Co above bcc.", "In a wide-gap oxide of Ti, V, Nb, Ta, Mo or W, the gap in r²SCAN is typically 0 to 15% below the measured edge of absorption, by our tests."], "caution": "Some of these results are doubtful; see the notes after them.", "values": {"conductivity_W_per_m_K": null}, "structure": {"cell": {"a": 9.362}, "sites": [["Ca", "8c", 0.2501, 0.2501, 0.2501], ["Al", "12d", 0.25, 0.5, 0], ["W", "2a", 0, 0, 0], ["O", "8c", 0.3906, 0.3906, 0.3906], ["O", "24g", 0.1542, 0.1542, 0.458]], "relaxed_in": "r²SCAN", "starting_structure": "a calculated one from the Open Quantum Materials Database"}, "ground_state": {"method": "r²SCAN", "program": "our DFT code", "energy_above_hull_meV_per_atom": 53, "magnetic_order": "none"}, "notes_on_the_results": {"notes": ["No conductivity was calculated, since the Boltzmann equation needs every phonon to be real.", "There are imaginary modes at 3 of the 3 wavevectors that were calculated. The lowest calculated mode is 71i cm⁻¹ at Γ. It has 62% of its kinetic energy on O, 25% on Ca and 12% on Al. O moves furthest. So the crystal would distort at 0 K, unless zero-point motion prevents it. Heat can make such a structure stable, which harmonic phonons can't show.", "The remaining notes are on the crystal's structure and ground state.", "Another structure of this formula, one from the Materials Project in space group I-4, lies 17 meV per atom below the crystal."]}, "run_times": {"this_property": ["Our DFT code, r²SCAN single point (27 atoms, 32 k-points): 20 s on 4 vCPUs (Intel Xeon).", "Our DFT code, r²SCAN single point, 39 runs: from 10 s (27 atoms, 32 k-points) to 52 s (54 atoms, 16 k-points) on 16 vCPUs, summing to 17 min.", "Our DFT code, r²SCAN DFPT permittivity and Born charges with their ground state (27 atoms, 3×3×3 k-mesh, further k-points of its own for the field's response): 22 s on 16 vCPUs (Intel Xeon).", "phonopy, phonon spectrum and thermal properties from given force constants (27 atoms): 3 s on 4 vCPUs (AMD EPYC).", "phonopy, phonon density of states from given force constants (27 atoms): 2 s on 4 vCPUs (AMD EPYC).", "Together these used 4.7 vCPU-hours."]}}